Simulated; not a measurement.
{"formula": "Sr2Ni2Ge", "space_group": "C2/c", "property": "Bader charges", "method": {"name": "r²SCAN, with Bader's analysis of the density", "program": "our DFT code", "known_error": "In our tests on over 100 crystals, our DFT code's and VASP's mean charges of an element differed by 0.01 e in the median, and by about 0.3 e at most, in perchlorates, where our DFT code's match a calculation with all the electrons."}, "notes": ["A Bader charge is not an oxidation state: in a salt it's usually smaller, and in an alloy it also counts how the atoms share the space.", "Our own script averages the atoms' charges, and gives any maximum of the density on a bond between two like atoms of a non-metal or metalloid to those atoms.", "Electrons between the atoms, as in an electride, count as an atom's unless the density has a maximum there."], "caution": "The crystal's structure or ground state is in some doubt; see the notes after the results.", "values": {"mean_charges_e": {"Sr": 1.25, "Ni": -0.83, "Ge": -0.85}, "mean_basin_volumes_Å3": {"Sr": 20.0, "Ni": 21.8, "Ge": 26.1}}, "structure": {"cell": {"a": 9.714, "b": 5.815, "c": 7.917, "beta": 101.34}, "sites": [["Sr", "8f", 0.1552, 0.1158, 0.1542], ["Ni", "8f", 0.1102, 0.3833, 0.5038], ["Ge", "4e", 0, 0.5972, 0.25]], "relaxed_in": "r²SCAN", "starting_structure": "a calculated one from the Alexandria database"}, "ground_state": {"method": "r²SCAN", "program": "our DFT code", "energy_above_hull_meV_per_atom": 125, "magnetic_order": "none"}, "notes_on_the_results": {"notes": ["The remaining notes are on the crystal's structure and ground state.", "Another structure of this formula, one from Alexandria in space group R-3m, lies 54 meV per atom below the crystal."]}, "run_times": {"this_property": ["Our DFT code, r²SCAN single point with Bader charges (10 atoms, 405 k-points): 21 s on 16 vCPUs (Intel Xeon)."]}}